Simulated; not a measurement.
{"formula": "LiNb2O5", "space_group": "Cmcm", "property": "Bader charges", "method": {"name": "r²SCAN, with Bader's analysis of the density", "program": "our DFT code", "known_error": "In our tests on over 100 crystals, our DFT code's and VASP's mean charges of an element differed by 0.01 e in the median, and by about 0.3 e at most, in perchlorates, where our DFT code's match a calculation with all the electrons."}, "notes": ["Sites are numbered by element in the order of the structure's list, and are given only where an element's atoms differ by 0.05 e or more.", "A Bader charge is not an oxidation state: in a salt it's usually smaller, and in an alloy it also counts how the atoms share the space.", "Our own script averages the atoms' charges, and gives any maximum of the density on a bond between two like atoms of a non-metal or metalloid to those atoms.", "Electrons between the atoms, as in an electride, count as an atom's unless the density has a maximum there."], "values": {"mean_charges_e": {"Li": 0.92, "Nb": 2.67, "O": -1.25}, "charges_of_unlike_sites_e": {"O1": -1.28, "O2": -1.2, "O3": -1.29}, "mean_basin_volumes_Å3": {"Li": 3.3, "Nb": 10.1, "O": 15.2}}, "structure": {"cell": {"a": 3.88, "b": 9.902, "c": 10.427}, "sites": [["Li", "4c", 0, 0.1774, 0.25], ["Nb", "8f", 0, 0.1374, 0.5741], ["O", "4c", 0, 0.7908, 0.25], ["O", "8f", 0, 0.0435, 0.1136], ["O", "8f", 0, 0.3149, 0.0533]], "relaxed_in": "r²SCAN", "starting_structure": "a calculated one from the Alexandria database"}, "ground_state": {"method": "r²SCAN", "program": "our DFT code", "energy_above_hull_meV_per_atom": 50, "magnetic_order": "none"}, "run_times": {"this_property": ["Our DFT code, r²SCAN single point with Bader charges (16 atoms, 450 k-points): 10 s on 16 vCPUs (AMD EPYC)."]}}